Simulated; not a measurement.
{"formula": "In4GaBi", "space_group": "P4/mmm", "property": "Bader charges", "method": {"name": "r²SCAN, with Bader's analysis of the density", "program": "our DFT code", "known_error": "In our tests on over 100 crystals, our DFT code's and VASP's mean charges of an element differed by 0.01 e in the median, and by about 0.3 e at most, in perchlorates, where our DFT code's match a calculation with all the electrons."}, "notes": ["A Bader charge is not an oxidation state: in a salt it's usually smaller, and in an alloy it also counts how the atoms share the space.", "Our own script averages the atoms' charges, and gives any maximum of the density on a bond between two like atoms of a non-metal or metalloid to those atoms.", "Electrons between the atoms, as in an electride, count as an atom's unless the density has a maximum there.", "The values leave out spin–orbit coupling."], "structure": {"cell": {"a": 3.929, "c": 10.166}, "sites": [["In", "2g", 0, 0, 0.3186], ["In", "2h", 0.5, 0.5, 0.152], ["Ga", "1a", 0, 0, 0], ["Bi", "1d", 0.5, 0.5, 0.5]], "relaxed_in": "r²SCAN", "starting_structure": "a calculated one from the Alexandria database"}, "values": {"mean_charges_e": {"In": 0.09, "Ga": -0.12, "Bi": -0.24}, "mean_basin_volumes_Å3": {"In": 25.6, "Ga": 22.8, "Bi": 31.8}}, "ground_state": {"method": "r²SCAN", "program": "our DFT code", "energy_above_hull_meV_per_atom": 113, "magnetic_order": "none"}, "run_times": {"this_property": ["Our DFT code, r²SCAN single point with Bader charges (6 atoms, 588 k-points): 15 s on 4 vCPUs (AMD EPYC)."]}}